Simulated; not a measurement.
{"material": "amorphous Dy₀.₇Hf₀.₃O₁.₆₅ on GaN", "family": "amorphous insulators on GaN and silicon carbide", "design": {"channel": "GaN", "host": "Dy", "guest": "Hf", "share": 0.3, "nitrogen": 0}, "what": "one periodic stack of amorphous Dy₀.₇Hf₀.₃O₁.₆₅ and GaN(0001), with two interfaces", "formula": "Dy28Ga120Hf12H18N120O75", "method": "Quenched from the melt with the learned potential PET-MAD, and partly relaxed in r²SCAN (our DFT code) with the channel's inner planes held. The barriers use this stack's line-up, HSE06 edges for the channel, and dielectric-dependent PBE0 edges for the vibrating glass. The channel is two mirrored halves, whose backs are capped with hydrogen and face each other across a gap.", "check_against_measurements": {"summary": "Barriers for holes were compared with 18 photoemission values from three groups, mostly of simple oxides on GaN. A change of insulator within one group's values was 0.63 eV off, against 1.03 eV for predicting no change, but among the metal oxides alone it was hardly better than predicting no change. Barriers for electrons failed the same check (1.6 eV off, no better than no change), and oxynitrides, the interface's own dipole and the other properties are unchecked.", "properties": {"barrier for holes": {"bar": "missed, with an error in a change of 0.63 eV, where 0.5 was allowed and predicting no change gives 1.03", "least_change_taken_as_resolved": "0.65 eV"}}, "failed": {"barrier for electrons": "an error in a change of 1.63 eV, against a bar of 0.50 and 1.60 for predicting no change"}}, "known_limit": "Against 12 measured cases on GaN and SiC, ten of this method's conduction edges were within about 0.8 eV, as often high as low. MgO's was about 3 eV too low, and that of an oxide of Al and Ti 1.5 eV too high. So a change in the barrier for electrons between insulators was no better than predicting none. Where our DFT code holds a lanthanide's 4f shell in the core, it uses pslibrary's PAW files with an added f projector. That projector was set by agreement with VASP, so a repeat in VASP isn't wholly independent.", "caveats": ["The learned potential treated Dy as Y. DFT has Dy with its 4f shell in the core, so the edges leave out any 4f levels.", "By our own rule, a cell is partly crystallised if its cations' strongest Bragg peak is over half a perfect crystal's. Glassy ones have 0.15 to 0.4 of it, and some lie between.", "The hybrid's gaps of these glasses can miss those of real films by about 2 eV either way. Silica's is 9.9 eV against a measured 8.9 (Afanas'ev and Stesmans, 2000), and MgO's barriers on GaN are 2.3 eV for holes and 0.1 for electrons, against a measured 1.2 and 2.8 (Supardan and colleagues, 2019)."], "quench_ps": 13.8, "partly_crystallised": false, "strongest_bragg_peak_of_the_cations": 0.434, "barriers_ev": {"electrons": 1.298, "holes": 1.417}, "r2scan_gap_at_one_k_point_ev": 2.29, "largest_force_left_ev_angstrom": 0.082, "structure_from_learned_potential": {"lattice_angstrom": [[9.567, 5.524, 0.0], [-9.567, 5.524, 0.0], [0.0, 0.0, 45.309]], "sites_fractional": [["Ga", 0.9931, 0.4893, 0.6192], ["Ga", 0.1686, 0.8322, 0.6199], ["Ga", 0.0013, 0.9953, 0.6189], ["Ga", 0.167, 0.3375, 0.6187], ["Ga", 0.3357, 0.672, 0.6206], ["Ga", 0.3346, 0.1643, 0.6203], ["Ga", 0.4961, 0.5018, 0.6216], ["Ga", 0.6659, 0.8337, 0.6217], ["Ga", 0.5017, 0.0035, 0.6207], ["Ga", 0.6669, 0.3351, 0.6102], ["Ga", 0.8369, 0.6664, 0.6196], ["Ga", 0.8372, 0.1624, 0.6168], ["N", 0.1631, 0.6609, 0.6064], ["N", 0.3352, 0.999, 0.6052], ["N", 0.1684, 0.1676, 0.6061], ["N", 0.3339, 0.5043, 0.6053], ["N", 0.5026, 0.8369, 0.6056], ["N", 0.4988, 0.3354, 0.6054], ["N", 0.6664, 0.6656, 0.6071], ["N", 0.8329, 0.9929, 0.6046], ["N", 0.6693, 0.168, 0.6048], ["N", 0.8336, 0.5013, 0.6035], ["N", 0.0027, 0.8317, 0.6046], ["N", 0.9994, 0.3308, 0.6032], ["Ga", 0.1668, 0.6661, 0.5628], ["Ga", 0.3335, 0.9995, 0.5623], ["Ga", 0.1666, 0.1667, 0.5625], ["Ga", 0.3334, 0.5011, 0.5624], ["Ga", 0.5005, 0.8334, 0.5626], ["Ga", 0.4972, 0.3338, 0.5614], ["Ga", 0.6664, 0.6668, 0.5632], ["Ga", 0.833, 0.9976, 0.5618], ["Ga", 0.6666, 0.1645, 0.5609], ["Ga", 0.8357, 0.5025, 0.5606], ["Ga", 0.0009, 0.8334, 0.5619], ["Ga", 0.0005, 0.3336, 0.5612], ["N", 0.0, 0.5, 0.5478], ["N", 0.1667, 0.8333, 0.5478], ["N", 0.0, 0.0, 0.5478], ["N", 0.1667, 0.3333, 0.5478], ["N", 0.3333, 0.6667, 0.5478], ["N", 0.3333, 0.1667, 0.5478], ["N", 0.5, 0.5, 0.5478], ["N", 0.6667, 0.8333, 0.5478], ["N", 0.5, 0.0, 0.5478], ["N", 0.6667, 0.3333, 0.5478], ["N", 0.8333, 0.6667, 0.5478], ["N", 0.8333, 0.1667, 0.5478], ["Ga", 0.0, 0.5, 0.5046], ["Ga", 0.1667, 0.8333, 0.5046], ["Ga", 0.0, 0.0, 0.5046], ["Ga", 0.1667, 0.3333, 0.5046], ["Ga", 0.3333, 0.6667, 0.5046], ["Ga", 0.3333, 0.1667, 0.5046], ["Ga", 0.5, 0.5, 0.5046], ["Ga", 0.6667, 0.8333, 0.5046], ["Ga", 0.5, 0.0, 0.5046], ["Ga", 0.6667, 0.3333, 0.5046], ["Ga", 0.8333, 0.6667, 0.5046], ["Ga", 0.8333, 0.1667, 0.5046], ["N", 0.1667, 0.6667, 0.4905], ["N", 0.3333, 1.0, 0.4905], ["N", 0.1667, 0.1667, 0.4905], ["N", 0.3333, 0.5, 0.4905], ["N", 0.5, 0.8333, 0.4905], ["N", 0.5, 0.3333, 0.4905], ["N", 0.6667, 0.6667, 0.4905], ["N", 0.8333, 1.0, 0.4905], ["N", 0.6667, 0.1667, 0.4905], ["N", 0.8333, 0.5, 0.4905], ["N", 0.0, 0.8333, 0.4905], ["N", 1.0, 0.3333, 0.4905], ["Ga", 0.1667, 0.6667, 0.4473], ["Ga", 0.3333, 1.0, 0.4473], ["Ga", 0.1667, 0.1667, 0.4473], ["Ga", 0.3333, 0.5, 0.4473], ["Ga", 0.5, 0.8333, 0.4473], ["Ga", 0.5, 0.3333, 0.4473], ["Ga", 0.6667, 0.6667, 0.4473], ["Ga", 0.8333, 1.0, 0.4473], ["Ga", 0.6667, 0.1667, 0.4473], ["Ga", 0.8333, 0.5, 0.4473], ["Ga", 0.0, 0.8333, 0.4473], ["Ga", 1.0, 0.3333, 0.4473], ["N", 0.0, 0.5, 0.4332], ["N", 0.1667, 0.8333, 0.4332], ["N", 0.0, 0.0, 0.4332], ["N", 0.1667, 0.3333, 0.4332], ["N", 0.3333, 0.6667, 0.4332], ["N", 0.3333, 0.1667, 0.4332], ["N", 0.5, 0.5, 0.4332], ["N", 0.6667, 0.8333, 0.4332], ["N", 0.5, 0.0, 0.4332], ["N", 0.6667, 0.3333, 0.4332], ["N", 0.8333, 0.6667, 0.4332], ["N", 0.8333, 0.1667, 0.4332], ["Ga", 0.0, 0.5, 0.39], ["Ga", 0.1667, 0.8333, 0.39], ["Ga", 0.0, 0.0, 0.39], ["Ga", 0.1667, 0.3333, 0.39], ["Ga", 0.3333, 0.6667, 0.39], ["Ga", 0.3333, 0.1667, 0.39], ["Ga", 0.5, 0.5, 0.39], ["Ga", 0.6667, 0.8333, 0.39], ["Ga", 0.5, 0.0, 0.39], ["Ga", 0.6667, 0.3333, 0.39], ["Ga", 0.8333, 0.6667, 0.39], ["Ga", 0.8333, 0.1667, 0.39], ["N", 0.1667, 0.6667, 0.3758], ["N", 0.3333, 1.0, 0.3758], ["N", 0.1667, 0.1667, 0.3758], ["N", 0.3333, 0.5, 0.3758], ["N", 0.5, 0.8333, 0.3758], ["N", 0.5, 0.3333, 0.3758], ["N", 0.6667, 0.6667, 0.3758], ["N", 0.8333, 1.0, 0.3758], ["N", 0.6667, 0.1667, 0.3758], ["N", 0.8333, 0.5, 0.3758], ["N", 0.0, 0.8333, 0.3758], ["N", 1.0, 0.3333, 0.3758], ["H", 0.3333, 1.0, 0.3533], ["H", 0.1667, 0.1667, 0.3533], ["H", 0.3333, 0.5, 0.3533], ["H", 0.5, 0.8333, 0.3533], ["H", 0.6667, 0.6667, 0.3533], ["H", 0.6667, 0.1667, 0.3533], ["H", 0.8333, 0.5, 0.3533], ["H", 0.0, 0.8333, 0.3533], ["H", 1.0, 0.3333, 0.3533], ["Ga", 0.0013, 0.5014, 0.0073], ["Ga", 0.1634, 0.8339, 0.9989], ["Ga", 0.0003, 0.0033, 0.0018], ["Ga", 0.1735, 0.3457, 0.0019], ["Ga", 0.3378, 0.6776, 0.9974], ["Ga", 0.3313, 0.1615, 0.9987], ["Ga", 0.4995, 0.5043, 0.9993], ["Ga", 0.6688, 0.8377, 0.9996], ["Ga", 0.5097, 0.0052, 0.0013], ["Ga", 0.6658, 0.3348, 0.9975], ["Ga", 0.833, 0.6697, 0.9966], ["Ga", 0.8395, 0.1699, 0.9992], ["N", 0.1675, 0.6698, 0.014], ["N", 0.3345, 0.9972, 0.0138], ["N", 0.1704, 0.1732, 0.014], ["N", 0.3392, 0.512, 0.0145], ["N", 0.5031, 0.8363, 0.0146], ["N", 0.4988, 0.3343, 0.0127], ["N", 0.6692, 0.6678, 0.0134], ["N", 0.8336, 0.0034, 0.0148], ["N", 0.6747, 0.1751, 0.0141], ["N", 0.8332, 0.5035, 0.0124], ["N", 0.9975, 0.8326, 0.0138], ["N", 0.0016, 0.3356, 0.0157], ["Ga", 0.1693, 0.6691, 0.0576], ["Ga", 0.3336, 0.9998, 0.0569], ["Ga", 0.1679, 0.1675, 0.0571], ["Ga", 0.3352, 0.5026, 0.0572], ["Ga", 0.5005, 0.8333, 0.0571], ["Ga", 0.4995, 0.3333, 0.0562], ["Ga", 0.6672, 0.6669, 0.0565], ["Ga", 0.8327, 0.0001, 0.0574], ["Ga", 0.6681, 0.1682, 0.0569], ["Ga", 0.831, 0.5006, 0.0571], ["Ga", 0.9993, 0.8324, 0.0568], ["Ga", 0.9997, 0.3317, 0.0585], ["N", 0.0, 0.5, 0.0714], ["N", 0.1667, 0.8333, 0.0714], ["N", 0.0, 0.0, 0.0714], ["N", 0.1667, 0.3333, 0.0714], ["N", 0.3333, 0.6667, 0.0714], ["N", 0.3333, 0.1667, 0.0714], ["N", 0.5, 0.5, 0.0714], ["N", 0.6667, 0.8333, 0.0714], ["N", 0.5, 0.0, 0.0714], ["N", 0.6667, 0.3333, 0.0714], ["N", 0.8333, 0.6667, 0.0714], ["N", 0.8333, 0.1667, 0.0714], ["Ga", 0.0, 0.5, 0.1146], ["Ga", 0.1667, 0.8333, 0.1146], ["Ga", 0.0, 0.0, 0.1146], ["Ga", 0.1667, 0.3333, 0.1146], ["Ga", 0.3333, 0.6667, 0.1146], ["Ga", 0.3333, 0.1667, 0.1146], ["Ga", 0.5, 0.5, 0.1146], ["Ga", 0.6667, 0.8333, 0.1146], ["Ga", 0.5, 0.0, 0.1146], ["Ga", 0.6667, 0.3333, 0.1146], ["Ga", 0.8333, 0.6667, 0.1146], ["Ga", 0.8333, 0.1667, 0.1146], ["N", 0.1667, 0.6667, 0.1288], ["N", 0.3333, 1.0, 0.1288], ["N", 0.1667, 0.1667, 0.1288], ["N", 0.3333, 0.5, 0.1288], ["N", 0.5, 0.8333, 0.1288], ["N", 0.5, 0.3333, 0.1288], ["N", 0.6667, 0.6667, 0.1288], ["N", 0.8333, 1.0, 0.1288], ["N", 0.6667, 0.1667, 0.1288], ["N", 0.8333, 0.5, 0.1288], ["N", 0.0, 0.8333, 0.1288], ["N", 1.0, 0.3333, 0.1288], ["Ga", 0.1667, 0.6667, 0.172], ["Ga", 0.3333, 1.0, 0.172], ["Ga", 0.1667, 0.1667, 0.172], ["Ga", 0.3333, 0.5, 0.172], ["Ga", 0.5, 0.8333, 0.172], ["Ga", 0.5, 0.3333, 0.172], ["Ga", 0.6667, 0.6667, 0.172], ["Ga", 0.8333, 1.0, 0.172], ["Ga", 0.6667, 0.1667, 0.172], ["Ga", 0.8333, 0.5, 0.172], ["Ga", 0.0, 0.8333, 0.172], ["Ga", 1.0, 0.3333, 0.172], ["N", 0.0, 0.5, 0.1861], ["N", 0.1667, 0.8333, 0.1861], ["N", 0.0, 0.0, 0.1861], ["N", 0.1667, 0.3333, 0.1861], ["N", 0.3333, 0.6667, 0.1861], ["N", 0.3333, 0.1667, 0.1861], ["N", 0.5, 0.5, 0.1861], ["N", 0.6667, 0.8333, 0.1861], ["N", 0.5, 0.0, 0.1861], ["N", 0.6667, 0.3333, 0.1861], ["N", 0.8333, 0.6667, 0.1861], ["N", 0.8333, 0.1667, 0.1861], ["Ga", 0.0, 0.5, 0.2293], ["Ga", 0.1667, 0.8333, 0.2293], ["Ga", 0.0, 0.0, 0.2293], ["Ga", 0.1667, 0.3333, 0.2293], ["Ga", 0.3333, 0.6667, 0.2293], ["Ga", 0.3333, 0.1667, 0.2293], ["Ga", 0.5, 0.5, 0.2293], ["Ga", 0.6667, 0.8333, 0.2293], ["Ga", 0.5, 0.0, 0.2293], ["Ga", 0.6667, 0.3333, 0.2293], ["Ga", 0.8333, 0.6667, 0.2293], ["Ga", 0.8333, 0.1667, 0.2293], ["N", 0.1667, 0.6667, 0.2434], ["N", 0.3333, 1.0, 0.2434], ["N", 0.1667, 0.1667, 0.2434], ["N", 0.3333, 0.5, 0.2434], ["N", 0.5, 0.8333, 0.2434], ["N", 0.5, 0.3333, 0.2434], ["N", 0.6667, 0.6667, 0.2434], ["N", 0.8333, 1.0, 0.2434], ["N", 0.6667, 0.1667, 0.2434], ["N", 0.8333, 0.5, 0.2434], ["N", 0.0, 0.8333, 0.2434], ["N", 1.0, 0.3333, 0.2434], ["H", 0.3333, 1.0, 0.2659], ["H", 0.1667, 0.1667, 0.2659], ["H", 0.3333, 0.5, 0.2659], ["H", 0.5, 0.8333, 0.2659], ["H", 0.6667, 0.6667, 0.2659], ["H", 0.6667, 0.1667, 0.2659], ["H", 0.8333, 0.5, 0.2659], ["H", 0.0, 0.8333, 0.2659], ["H", 1.0, 0.3333, 0.2659], ["Dy", 0.0295, 0.643, 0.6855], ["Hf", 0.3218, 0.7246, 0.7482], ["Hf", 0.3702, 0.9325, 0.816], ["O", 0.8287, 0.0834, 0.7925], ["Dy", 0.2994, 0.5386, 0.9295], ["O", 0.8521, 0.1494, 0.6564], ["Hf", 0.7663, 0.5446, 0.8081], ["Dy", 0.6432, 0.8677, 0.8069], ["Dy", 0.2242, 0.2226, 0.7471], ["O", 0.2002, 0.2107, 0.6986], ["O", 0.4948, 0.5125, 0.9579], ["O", 0.2438, 0.8194, 0.7791], ["O", 0.9257, 0.0034, 0.716], ["O", 0.5413, 0.9659, 0.8392], ["O", 0.3382, 0.8396, 0.895], ["O", 0.6813, 0.0338, 0.8947], ["Hf", 0.0161, 0.1628, 0.6809], ["O", 0.0309, 0.7459, 0.8913], ["O", 0.3839, 0.4316, 0.7296], ["O", 0.5411, 0.0211, 0.9613], ["O", 0.6225, 0.498, 0.9043], ["O", 0.8616, 0.6673, 0.6595], ["O", 0.0026, 0.9859, 0.6605], ["O", 0.0082, 0.8035, 0.7144], ["Hf", 0.0429, 0.1728, 0.8039], ["O", 0.4695, 0.7083, 0.7185], ["Dy", 0.7299, 0.2275, 0.798], ["O", 0.6633, 0.5589, 0.7126], ["Dy", 0.9744, 0.8412, 0.8484], ["O", 0.0427, 0.0703, 0.8409], ["O", 0.1126, 0.348, 0.8351], ["O", 0.6156, 0.2847, 0.7072], ["O", 0.1485, 0.8315, 0.9583], ["Dy", 0.4526, 0.3297, 0.6926], ["Dy", 0.3238, 0.532, 0.8149], ["O", 0.2829, 0.3276, 0.9138], ["Dy", 0.7047, 0.183, 0.9336], ["O", 0.0778, 0.04, 0.7789], ["Dy", 0.8154, 0.7903, 0.6878], ["O", 0.1728, 0.5567, 0.7795], ["O", 0.8233, 0.6706, 0.9544], ["Dy", 0.6085, 0.1744, 0.865], ["O", 0.6615, 0.8308, 0.6635], ["Dy", 0.4494, 0.3041, 0.8108], ["O", 0.6652, 0.0244, 0.7146], ["O", 0.2662, 0.3123, 0.7931], ["O", 0.8915, 0.4767, 0.717], ["Dy", 0.8592, 0.0119, 0.8791], ["O", 0.672, 0.8283, 0.9597], ["O", 0.451, 0.702, 0.7786], ["Dy", 0.5161, 0.8342, 0.8785], ["Dy", 0.0076, 0.4162, 0.7478], ["Dy", 0.5668, 0.6233, 0.7507], ["O", 0.9557, 0.7362, 0.8035], ["Dy", 0.1985, 0.2408, 0.8713], ["O", 0.0622, 0.0374, 0.8996], ["Dy", 0.8281, 0.5485, 0.8963], ["O", 0.7672, 0.6133, 0.7643], ["O", 0.1748, 0.8305, 0.6603], ["O", 0.0039, 0.0109, 0.9618], ["O", 0.5811, 0.5432, 0.8055], ["O", 0.1508, 0.5325, 0.8913], ["Dy", 0.5177, 0.0979, 0.739], ["O", 0.6648, 0.3371, 0.9569], ["Dy", 0.2021, 0.9975, 0.6902], ["Dy", 0.9441, 0.8392, 0.7592], ["O", 0.7733, 0.2334, 0.7512], ["Dy", 0.584, 0.5866, 0.8624], ["O", 0.5018, 0.1537, 0.9073], ["Hf", 0.8296, 0.0748, 0.7439], ["O", 0.3941, 0.3929, 0.8493], ["O", 0.3315, 0.7078, 0.958], ["O", 0.7459, 0.8574, 0.7599], ["Hf", 0.7233, 0.447, 0.7377], ["O", 0.528, 0.0182, 0.7837], ["O", 0.773, 0.863, 0.8426], ["O", 0.8003, 0.7966, 0.902], ["O", 0.9375, 0.4521, 0.658], ["O", 0.5021, 0.6605, 0.904], ["O", 0.8088, 0.3469, 0.8925], ["O", 0.0015, 0.5496, 0.8454], ["O", 0.3387, 0.1232, 0.7284], ["Hf", 0.6545, 0.6817, 0.9344], ["O", 0.1793, 0.584, 0.7191], ["Hf", 0.9741, 0.3651, 0.8649], ["O", 0.6643, 0.3497, 0.829], ["Dy", 0.0013, 0.8638, 0.9313], ["O", 0.5385, 0.024, 0.6604], ["O", 0.0031, 0.2375, 0.892], ["Dy", 0.3079, 0.515, 0.6892], ["O", 0.8732, 0.1909, 0.959], ["O", 0.4599, 0.4816, 0.6613], ["O", 0.1726, 0.385, 0.9628], ["O", 0.3563, 0.1588, 0.6599], ["O", 0.4954, 0.6964, 0.8409], ["Dy", 0.3542, 0.948, 0.9379], ["Dy", 0.0642, 0.1968, 0.9375], ["O", 0.9483, 0.2538, 0.7099], ["Hf", 0.1719, 0.7066, 0.8718], ["O", 0.3584, 0.6983, 0.6615], ["Dy", 0.7866, 0.2648, 0.6853], ["O", 0.3303, 0.1336, 0.9586], ["O", 0.0341, 0.241, 0.7604], ["O", 0.1466, 0.3491, 0.6587], ["O", 0.1715, 0.846, 0.838], ["O", 0.3769, 0.8857, 0.7187], ["O", 0.8165, 0.2137, 0.8425], ["O", 0.5879, 0.3153, 0.7701], ["Dy", 0.47, 0.3147, 0.9323], ["O", 0.8972, 0.4751, 0.787], ["Hf", 0.0923, 0.6536, 0.8054], ["Hf", 0.5175, 0.87, 0.6866], ["O", 0.4059, 0.1117, 0.8328], ["O", 0.271, 0.7005, 0.8314], ["O", 0.7928, 0.6165, 0.8515]]}, "structure_after_r2scan": {"lattice_angstrom": [[9.567, 5.524, 0.0], [-9.567, 5.524, 0.0], [0.0, 0.0, 45.309]], "sites_fractional": [["Ga", 0.9904, 0.4863, 0.6193], ["Ga", 0.1669, 0.8297, 0.6202], ["Ga", 0.9995, 0.9933, 0.6191], ["Ga", 0.1647, 0.3348, 0.6188], ["Ga", 0.3334, 0.6685, 0.6209], ["Ga", 0.3325, 0.1614, 0.6205], ["Ga", 0.494, 0.4987, 0.622], ["Ga", 0.6644, 0.8311, 0.6219], ["Ga", 0.4999, 0.0004, 0.6209], ["Ga", 0.6664, 0.3339, 0.6107], ["Ga", 0.8355, 0.6647, 0.6196], ["Ga", 0.8355, 0.1606, 0.617], ["N", 0.1614, 0.6586, 0.6066], ["N", 0.3338, 0.9966, 0.6053], ["N", 0.1667, 0.1655, 0.6061], ["N", 0.3322, 0.5017, 0.6055], ["N", 0.5009, 0.834, 0.606], ["N", 0.4972, 0.3328, 0.6057], ["N", 0.6646, 0.6634, 0.6072], ["N", 0.8314, 0.9909, 0.6048], ["N", 0.6675, 0.1658, 0.605], ["N", 0.8327, 0.5002, 0.6034], ["N", 0.0015, 0.8303, 0.6047], ["N", 0.9976, 0.3286, 0.6033], ["Ga", 0.1665, 0.6658, 0.563], ["Ga", 0.3333, 0.9991, 0.5625], ["Ga", 0.1663, 0.1664, 0.5627], ["Ga", 0.3331, 0.5008, 0.5625], ["Ga", 0.5003, 0.8331, 0.5628], ["Ga", 0.4971, 0.3336, 0.5617], ["Ga", 0.6661, 0.6665, 0.5633], ["Ga", 0.8328, 0.9973, 0.562], ["Ga", 0.6663, 0.1643, 0.5611], ["Ga", 0.8355, 0.5025, 0.5607], ["Ga", 0.0007, 0.8333, 0.5621], ["Ga", 0.0003, 0.3334, 0.5613], ["N", 0.0, 0.5, 0.5478], ["N", 0.1667, 0.8333, 0.5478], ["N", 0.0, 0.0, 0.5478], ["N", 0.1667, 0.3333, 0.5478], ["N", 0.3333, 0.6667, 0.5478], ["N", 0.3333, 0.1667, 0.5478], ["N", 0.5, 0.5, 0.5478], ["N", 0.6667, 0.8333, 0.5478], ["N", 0.5, 0.0, 0.5478], ["N", 0.6667, 0.3333, 0.5478], ["N", 0.8333, 0.6667, 0.5478], ["N", 0.8333, 0.1667, 0.5478], ["Ga", 0.0, 0.5, 0.5046], ["Ga", 0.1667, 0.8333, 0.5046], ["Ga", 0.0, 0.0, 0.5046], ["Ga", 0.1667, 0.3333, 0.5046], ["Ga", 0.3333, 0.6667, 0.5046], ["Ga", 0.3333, 0.1667, 0.5046], ["Ga", 0.5, 0.5, 0.5046], ["Ga", 0.6667, 0.8333, 0.5046], ["Ga", 0.5, 0.0, 0.5046], ["Ga", 0.6667, 0.3333, 0.5046], ["Ga", 0.8333, 0.6667, 0.5046], ["Ga", 0.8333, 0.1667, 0.5046], ["N", 0.1667, 0.6667, 0.4905], ["N", 0.3333, 1.0, 0.4905], ["N", 0.1667, 0.1667, 0.4905], ["N", 0.3333, 0.5, 0.4905], ["N", 0.5, 0.8333, 0.4905], ["N", 0.5, 0.3333, 0.4905], ["N", 0.6667, 0.6667, 0.4905], ["N", 0.8333, 1.0, 0.4905], ["N", 0.6667, 0.1667, 0.4905], ["N", 0.8333, 0.5, 0.4905], ["N", 0.0, 0.8333, 0.4905], ["N", 1.0, 0.3333, 0.4905], ["Ga", 0.1667, 0.6667, 0.4473], ["Ga", 0.3333, 1.0, 0.4473], ["Ga", 0.1667, 0.1667, 0.4473], ["Ga", 0.3333, 0.5, 0.4473], ["Ga", 0.5, 0.8333, 0.4473], ["Ga", 0.5, 0.3333, 0.4473], ["Ga", 0.6667, 0.6667, 0.4473], ["Ga", 0.8333, 1.0, 0.4473], ["Ga", 0.6667, 0.1667, 0.4473], ["Ga", 0.8333, 0.5, 0.4473], ["Ga", 0.0, 0.8333, 0.4473], ["Ga", 1.0, 0.3333, 0.4473], ["N", 0.0, 0.5, 0.4332], ["N", 0.1667, 0.8333, 0.4332], ["N", 0.0, 0.0, 0.4332], ["N", 0.1667, 0.3333, 0.4332], ["N", 0.3333, 0.6667, 0.4332], ["N", 0.3333, 0.1667, 0.4332], ["N", 0.5, 0.5, 0.4332], ["N", 0.6667, 0.8333, 0.4332], ["N", 0.5, 0.0, 0.4332], ["N", 0.6667, 0.3333, 0.4332], ["N", 0.8333, 0.6667, 0.4332], ["N", 0.8333, 0.1667, 0.4332], ["Ga", 0.0, 0.5, 0.39], ["Ga", 0.1667, 0.8333, 0.39], ["Ga", 0.0, 0.0, 0.39], ["Ga", 0.1667, 0.3333, 0.39], ["Ga", 0.3333, 0.6667, 0.39], ["Ga", 0.3333, 0.1667, 0.39], ["Ga", 0.5, 0.5, 0.39], ["Ga", 0.6667, 0.8333, 0.39], ["Ga", 0.5, 0.0, 0.39], ["Ga", 0.6667, 0.3333, 0.39], ["Ga", 0.8333, 0.6667, 0.39], ["Ga", 0.8333, 0.1667, 0.39], ["N", 0.1667, 0.6667, 0.3758], ["N", 0.3333, 1.0, 0.3758], ["N", 0.1667, 0.1667, 0.3758], ["N", 0.3333, 0.5, 0.3758], ["N", 0.5, 0.8333, 0.3758], ["N", 0.5, 0.3333, 0.3758], ["N", 0.6667, 0.6667, 0.3758], ["N", 0.8333, 1.0, 0.3758], ["N", 0.6667, 0.1667, 0.3758], ["N", 0.8333, 0.5, 0.3758], ["N", 0.0, 0.8333, 0.3758], ["N", 1.0, 0.3333, 0.3758], ["H", 0.3333, 1.0, 0.3533], ["H", 0.1667, 0.1667, 0.3533], ["H", 0.3333, 0.5, 0.3533], ["H", 0.5, 0.8333, 0.3533], ["H", 0.6667, 0.6667, 0.3533], ["H", 0.6667, 0.1667, 0.3533], ["H", 0.8333, 0.5, 0.3533], ["H", 0.0, 0.8333, 0.3533], ["H", 1.0, 0.3333, 0.3533], ["Ga", 0.0015, 0.5015, 0.0071], ["Ga", 0.1642, 0.834, 0.9988], ["Ga", 0.9998, 0.0027, 0.0016], ["Ga", 0.1735, 0.3457, 0.0019], ["Ga", 0.3377, 0.6769, 0.9974], ["Ga", 0.3311, 0.1616, 0.9985], ["Ga", 0.4996, 0.5039, 0.9994], ["Ga", 0.6677, 0.8369, 0.9996], ["Ga", 0.5089, 0.0047, 0.0009], ["Ga", 0.6657, 0.3343, 0.9975], ["Ga", 0.8329, 0.6701, 0.9973], ["Ga", 0.8393, 0.1697, 0.9991], ["N", 0.1677, 0.6699, 0.014], ["N", 0.3348, 0.9978, 0.0138], ["N", 0.17, 0.1729, 0.0138], ["N", 0.3395, 0.5117, 0.0145], ["N", 0.5028, 0.8365, 0.0146], ["N", 0.4988, 0.334, 0.0127], ["N", 0.6689, 0.668, 0.0136], ["N", 0.8331, 0.0027, 0.0146], ["N", 0.6744, 0.1744, 0.0139], ["N", 0.8331, 0.5032, 0.0125], ["N", 0.9985, 0.8331, 0.0139], ["N", 0.0016, 0.3356, 0.0156], ["Ga", 0.1693, 0.6692, 0.0575], ["Ga", 0.3337, 0.9998, 0.0568], ["Ga", 0.1678, 0.1675, 0.057], ["Ga", 0.3352, 0.5026, 0.0571], ["Ga", 0.5004, 0.8335, 0.057], ["Ga", 0.4994, 0.3332, 0.0562], ["Ga", 0.667, 0.667, 0.0566], ["Ga", 0.8325, 0.0, 0.0572], ["Ga", 0.668, 0.168, 0.0568], ["Ga", 0.831, 0.5004, 0.0571], ["Ga", 0.9994, 0.8326, 0.0568], ["Ga", 0.9996, 0.3317, 0.0584], ["N", 0.0, 0.5, 0.0714], ["N", 0.1667, 0.8333, 0.0714], ["N", 0.0, 0.0, 0.0714], ["N", 0.1667, 0.3333, 0.0714], ["N", 0.3333, 0.6667, 0.0714], ["N", 0.3333, 0.1667, 0.0714], ["N", 0.5, 0.5, 0.0714], ["N", 0.6667, 0.8333, 0.0714], ["N", 0.5, 0.0, 0.0714], ["N", 0.6667, 0.3333, 0.0714], ["N", 0.8333, 0.6667, 0.0714], ["N", 0.8333, 0.1667, 0.0714], ["Ga", 0.0, 0.5, 0.1146], ["Ga", 0.1667, 0.8333, 0.1146], ["Ga", 0.0, 0.0, 0.1146], ["Ga", 0.1667, 0.3333, 0.1146], ["Ga", 0.3333, 0.6667, 0.1146], ["Ga", 0.3333, 0.1667, 0.1146], ["Ga", 0.5, 0.5, 0.1146], ["Ga", 0.6667, 0.8333, 0.1146], ["Ga", 0.5, 0.0, 0.1146], ["Ga", 0.6667, 0.3333, 0.1146], ["Ga", 0.8333, 0.6667, 0.1146], ["Ga", 0.8333, 0.1667, 0.1146], ["N", 0.1667, 0.6667, 0.1288], ["N", 0.3333, 1.0, 0.1288], ["N", 0.1667, 0.1667, 0.1288], ["N", 0.3333, 0.5, 0.1288], ["N", 0.5, 0.8333, 0.1288], ["N", 0.5, 0.3333, 0.1288], ["N", 0.6667, 0.6667, 0.1288], ["N", 0.8333, 1.0, 0.1288], ["N", 0.6667, 0.1667, 0.1288], ["N", 0.8333, 0.5, 0.1288], ["N", 0.0, 0.8333, 0.1288], ["N", 1.0, 0.3333, 0.1288], ["Ga", 0.1667, 0.6667, 0.172], ["Ga", 0.3333, 1.0, 0.172], ["Ga", 0.1667, 0.1667, 0.172], ["Ga", 0.3333, 0.5, 0.172], ["Ga", 0.5, 0.8333, 0.172], ["Ga", 0.5, 0.3333, 0.172], ["Ga", 0.6667, 0.6667, 0.172], ["Ga", 0.8333, 1.0, 0.172], ["Ga", 0.6667, 0.1667, 0.172], ["Ga", 0.8333, 0.5, 0.172], ["Ga", 0.0, 0.8333, 0.172], ["Ga", 1.0, 0.3333, 0.172], ["N", 0.0, 0.5, 0.1861], ["N", 0.1667, 0.8333, 0.1861], ["N", 0.0, 0.0, 0.1861], ["N", 0.1667, 0.3333, 0.1861], ["N", 0.3333, 0.6667, 0.1861], ["N", 0.3333, 0.1667, 0.1861], ["N", 0.5, 0.5, 0.1861], ["N", 0.6667, 0.8333, 0.1861], ["N", 0.5, 0.0, 0.1861], ["N", 0.6667, 0.3333, 0.1861], ["N", 0.8333, 0.6667, 0.1861], ["N", 0.8333, 0.1667, 0.1861], ["Ga", 0.0, 0.5, 0.2293], ["Ga", 0.1667, 0.8333, 0.2293], ["Ga", 0.0, 0.0, 0.2293], ["Ga", 0.1667, 0.3333, 0.2293], ["Ga", 0.3333, 0.6667, 0.2293], ["Ga", 0.3333, 0.1667, 0.2293], ["Ga", 0.5, 0.5, 0.2293], ["Ga", 0.6667, 0.8333, 0.2293], ["Ga", 0.5, 0.0, 0.2293], ["Ga", 0.6667, 0.3333, 0.2293], ["Ga", 0.8333, 0.6667, 0.2293], ["Ga", 0.8333, 0.1667, 0.2293], ["N", 0.1667, 0.6667, 0.2434], ["N", 0.3333, 1.0, 0.2434], ["N", 0.1667, 0.1667, 0.2434], ["N", 0.3333, 0.5, 0.2434], ["N", 0.5, 0.8333, 0.2434], ["N", 0.5, 0.3333, 0.2434], ["N", 0.6667, 0.6667, 0.2434], ["N", 0.8333, 1.0, 0.2434], ["N", 0.6667, 0.1667, 0.2434], ["N", 0.8333, 0.5, 0.2434], ["N", 0.0, 0.8333, 0.2434], ["N", 1.0, 0.3333, 0.2434], ["H", 0.3333, 1.0, 0.2659], ["H", 0.1667, 0.1667, 0.2659], ["H", 0.3333, 0.5, 0.2659], ["H", 0.5, 0.8333, 0.2659], ["H", 0.6667, 0.6667, 0.2659], ["H", 0.6667, 0.1667, 0.2659], ["H", 0.8333, 0.5, 0.2659], ["H", 0.0, 0.8333, 0.2659], ["H", 1.0, 0.3333, 0.2659], ["Dy", 0.0263, 0.6358, 0.6857], ["Hf", 0.3143, 0.7154, 0.7482], ["Hf", 0.3626, 0.9234, 0.8155], ["O", 0.8175, 0.0734, 0.7925], ["Dy", 0.2965, 0.5373, 0.9288], ["O", 0.8474, 0.1446, 0.6565], ["Hf", 0.7566, 0.5358, 0.8075], ["Dy", 0.6348, 0.8582, 0.8073], ["Dy", 0.2122, 0.2122, 0.7473], ["O", 0.1957, 0.2109, 0.6986], ["O", 0.4951, 0.5095, 0.9581], ["O", 0.2334, 0.8082, 0.7786], ["O", 0.9254, 0.9977, 0.7167], ["O", 0.5356, 0.9578, 0.8382], ["O", 0.3364, 0.8357, 0.8942], ["O", 0.6774, 0.0314, 0.8942], ["Hf", 0.0095, 0.1568, 0.6811], ["O", 0.0271, 0.7446, 0.8903], ["O", 0.3761, 0.4226, 0.7306], ["O", 0.5379, 0.021, 0.9609], ["O", 0.6249, 0.4988, 0.9045], ["O", 0.8578, 0.6628, 0.6595], ["O", 0.9993, 0.9818, 0.6607], ["O", 0.9999, 0.7929, 0.714], ["Hf", 0.0332, 0.1656, 0.8044], ["O", 0.4621, 0.6983, 0.7186], ["Dy", 0.7175, 0.217, 0.7977], ["O", 0.6555, 0.5528, 0.7123], ["Dy", 0.9677, 0.8346, 0.8473], ["O", 0.0302, 0.0619, 0.8417], ["O", 0.1078, 0.3419, 0.8355], ["O", 0.6062, 0.2761, 0.7069], ["O", 0.151, 0.8325, 0.9583], ["Dy", 0.442, 0.3207, 0.6933], ["Dy", 0.3168, 0.5235, 0.8144], ["O", 0.2821, 0.3279, 0.9135], ["Dy", 0.7041, 0.1818, 0.9331], ["O", 0.0655, 0.0302, 0.7799], ["Dy", 0.8046, 0.7762, 0.6888], ["O", 0.1653, 0.547, 0.7795], ["O", 0.8229, 0.6731, 0.9555], ["Dy", 0.603, 0.1668, 0.8645], ["O", 0.6581, 0.8247, 0.6637], ["Dy", 0.4408, 0.2947, 0.8103], ["O", 0.6583, 0.015, 0.7147], ["O", 0.2549, 0.3007, 0.7934], ["O", 0.8829, 0.4678, 0.7166], ["Dy", 0.856, 0.0043, 0.8803], ["O", 0.6653, 0.8239, 0.9597], ["O", 0.4437, 0.6954, 0.7788], ["Dy", 0.515, 0.8297, 0.8781], ["Dy", 0.9981, 0.4078, 0.7481], ["Dy", 0.5595, 0.6138, 0.7514], ["O", 0.9469, 0.7279, 0.8033], ["Dy", 0.1925, 0.2352, 0.8714], ["O", 0.0647, 0.038, 0.9004], ["Dy", 0.8268, 0.5435, 0.8933], ["O", 0.7614, 0.6051, 0.7637], ["O", 0.1699, 0.8253, 0.6605], ["O", 0.0005, 0.0079, 0.9618], ["O", 0.5713, 0.5355, 0.8044], ["O", 0.1436, 0.5287, 0.8918], ["Dy", 0.5089, 0.0887, 0.7384], ["O", 0.6622, 0.3333, 0.957], ["Dy", 0.1889, 0.9901, 0.69], ["Dy", 0.9372, 0.831, 0.7589], ["O", 0.7644, 0.2251, 0.7508], ["Dy", 0.5738, 0.5773, 0.8625], ["O", 0.4981, 0.1519, 0.907], ["Hf", 0.8222, 0.0657, 0.7441], ["O", 0.3889, 0.3843, 0.8488], ["O", 0.3311, 0.7047, 0.958], ["O", 0.7399, 0.8479, 0.7594], ["Hf", 0.7146, 0.4385, 0.7371], ["O", 0.5172, 0.0116, 0.783], ["O", 0.7597, 0.8547, 0.8441], ["O", 0.8016, 0.7982, 0.903], ["O", 0.9291, 0.4452, 0.6579], ["O", 0.5005, 0.656, 0.9038], ["O", 0.8019, 0.3388, 0.892], ["O", 0.9917, 0.5437, 0.8463], ["O", 0.3268, 0.1125, 0.7285], ["Hf", 0.6545, 0.6789, 0.9348], ["O", 0.1708, 0.5751, 0.719], ["Hf", 0.968, 0.3583, 0.8648], ["O", 0.6557, 0.3438, 0.829], ["Dy", 0.0007, 0.8606, 0.9314], ["O", 0.5338, 0.0166, 0.6607], ["O", 0.9984, 0.2325, 0.8922], ["Dy", 0.3005, 0.5052, 0.6899], ["O", 0.8723, 0.1905, 0.9589], ["O", 0.4546, 0.4749, 0.6615], ["O", 0.1735, 0.384, 0.9627], ["O", 0.3473, 0.1519, 0.6602], ["O", 0.4855, 0.6872, 0.8408], ["Dy", 0.354, 0.9506, 0.9368], ["Dy", 0.0641, 0.1952, 0.9374], ["O", 0.9406, 0.2452, 0.7103], ["Hf", 0.1678, 0.7021, 0.8716], ["O", 0.3517, 0.6894, 0.6618], ["Dy", 0.7806, 0.2584, 0.6857], ["O", 0.3281, 0.1342, 0.9584], ["O", 0.0238, 0.2323, 0.7609], ["O", 0.1401, 0.3433, 0.6586], ["O", 0.1646, 0.8381, 0.8371], ["O", 0.3704, 0.8761, 0.7187], ["O", 0.8118, 0.2112, 0.8417], ["O", 0.5815, 0.3094, 0.7699], ["Dy", 0.4695, 0.3145, 0.932], ["O", 0.8885, 0.465, 0.7872], ["Hf", 0.0838, 0.6439, 0.8054], ["Hf", 0.5104, 0.8607, 0.6868], ["O", 0.4011, 0.1031, 0.8324], ["O", 0.2612, 0.6899, 0.8312], ["O", 0.7837, 0.6122, 0.8506]]}, "definitions": "The barrier for holes is the channel's valence edge less the insulator's, and that for electrons is the insulator's conduction edge less the channel's. By our own rule, the glass's valence edge passes over one filled level for every 20 anions, which in oxides usually puts it 0.2 to 0.7 eV under the highest, and with nitrogen can put it further. Its conduction edge passes over up to as many empty levels that are spread over fewer than ten atoms.", "run_times": ["r²SCAN and HSE06 on the channel's crystal in our DFT code (4 atoms): 11 s on 16 vCPUs (Intel Xeon).", "melt, quench and vibrations of the glass with PET-MAD, 6 runs (98 atoms): 1,525 to 2,389 s each on 4 vCPUs (AMD EPYC).", "r²SCAN relaxation of the glass in our DFT code, 6 runs (98 atoms): 122 to 829 s each on 16 vCPUs (AMD EPYC).", "levels of the glass in our DFT code, once with HSE06 and twice with dielectric-dependent PBE0, 6 runs (98 atoms): 315 to 816 s each on 16 vCPUs (AMD EPYC, Intel Xeon).", "melt and quench of the insulator on the channel with PET-MAD, 10 runs (283 atoms): 979 to 1,652 s each on 16 vCPUs (AMD EPYC, Intel Xeon).", "r²SCAN relaxation of the stack in our DFT code, 10 runs (373 atoms): 483 to 778 s each on 16 vCPUs (Intel Xeon)."]}